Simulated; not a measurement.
{"formula": "CaLaTiO4", "space_group": "Aem2", "property": "electric field gradients and quadrupole couplings", "method": {"name": "r²SCAN+U (U = 1.4 eV on Ti)", "program": "dft", "known_error": "In our tests on 74 crystals, none a known magnet or with a U, 83 quadrupole couplings lay typically 10% from the measured ones, but small ones can be far off, and in four salts with nearly degenerate d orbitals Fe's Mössbauer splittings were mostly 1.6 to 3 times too large."}, "notes": ["The gradients are for atoms at rest. Vzz is the tensor's principal value of largest size. A coupling is the size of eQVzz/h, for the isotope's tabulated quadrupole moment Q (Stone, IAEA, INDC(NDS)-0833, 2021). A site's number counts its element's sites in the structure's order.", "The gradients are those of the magnetic state, whose order, uneven filling of the orbitals or slight distortion can give a site a gradient or an asymmetry that the structure's symmetry forbids. Where it makes a site's atoms differ, the largest is given. An NQR line leaves out the hyperfine field of that order, which would split it.", "The remaining notes are on the crystal's structure and ground state.", "r²SCAN+U can choose the wrong magnetic order, or give one to a crystal that really has none.", "A U can give moments to a compound with one d electron that really has none, as it does the metal SrVO₃, and VO₂, whose ions really pair.", "With a U, an order of the d orbitals can distort a crystal far more than it really does."], "caution": "Some of these results are doubtful; see the notes after them.", "values": {"sites": {"Ca": {"Vzz_1e21_V_per_m2": 3.02, "asymmetry": 0.81, "isotope": "43Ca", "quadrupole_coupling_size_MHz": 2.98, "highest_NQR_line_MHz": 0.595}, "La": {"Vzz_1e21_V_per_m2": -15.1, "asymmetry": 0.64, "Vzz_axis": "at 38° to its shortest bond (to O)", "isotope": "139La", "quadrupole_coupling_size_MHz": 75.3, "highest_NQR_line_MHz": 15.4}, "Ti": {"Vzz_1e21_V_per_m2": -8.57, "asymmetry": 0.09, "isotope": "49Ti", "quadrupole_coupling_size_MHz": 51.2, "highest_NQR_line_MHz": 11.0}, "O1": {"Vzz_1e21_V_per_m2": 0.48, "asymmetry": 0.27, "isotope": "17O", "quadrupole_coupling_size_MHz": 0.296, "highest_NQR_line_MHz": 0.088}, "O2": {"Vzz_1e21_V_per_m2": -1.04, "asymmetry": 0.27, "isotope": "17O", "quadrupole_coupling_size_MHz": 0.641, "highest_NQR_line_MHz": 0.19}, "O3": {"Vzz_1e21_V_per_m2": 2.19, "asymmetry": 0.63, "isotope": "17O", "quadrupole_coupling_size_MHz": 1.35, "highest_NQR_line_MHz": 0.381}, "O4": {"Vzz_1e21_V_per_m2": 1.75, "asymmetry": 0.75, "isotope": "17O", "quadrupole_coupling_size_MHz": 1.08, "highest_NQR_line_MHz": 0.299}}}, "structure": {"cell": {"a": 5.577, "b": 5.606, "c": 12.089}, "sites": [["Ca", "4c", 0.2267, 0.25, 0], ["La", "4c", 0.2657, 0.25, 0.2859], ["Ti", "4c", 0.2523, 0.25, 0.6361], ["O", "4a", 0, 0, 0.1609], ["O", "4b", 0.5, 0, 0.1214], ["O", "4c", 0.1869, 0.25, 0.4692], ["O", "4c", 0.3046, 0.25, 0.8144]], "relaxed_in": "r²SCAN+U (U = 1.4 eV on Ti)", "starting_structure": "a calculated one from the Alexandria database"}, "ground_state": {"method": "r²SCAN+U", "program": "dft", "energy_above_hull_meV_per_atom": 77, "magnetic_order": "antiferromagnetic"}, "notes_on_the_results": {"notes": ["Where the asymmetry is near 1, Vzz's sign and axis say little.", "The remaining notes are on the crystal's structure and ground state.", "The crystal's relaxation began in space group I4mm with 7 atoms in the primitive cell, and didn't keep that symmetry.", "The pattern of the opposed spins is in doubt, since the order that was lowest in rougher runs seems to lack a change of structure by which the ground state gained.", "Against the structure on which the magnetic orders were first compared, the lowest one's relaxation strains the crystal by up to 2.9% and shifts atoms by up to 0.34 Å.", "The electrons with a U may settle in several states, and this is the lowest that a search found in this cell."]}, "run_times": {"this_property": ["r²SCAN+U single point with electric field gradients (28 atoms, 288 k-points, spin-polarised): 73 s on 16 vCPUs (AMD EPYC)."]}}